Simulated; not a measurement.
{"formula": "Cu6NbVTe8", "space_group": "P-42m", "property": "point defect", "of": {"defect": "Gd on Cu's site", "site": ["Cu", "2g", 0, 0, 0.2506]}, "method": {"name": "HSE06 supercell at one k-point, with the atoms held where r²SCAN+rVV10 left them after a search in PBEsol, and corrected for its size, with the 4f electrons of Gd held in the core, as many as Gd³⁺ has", "program": "VASP 6.6.1, with our DFT code for the band gap and the permittivities, and pydefect 0.10.1 for the correction", "known_error": "This sort of defect wasn't checked systematically, but donors' levels deeper than 0.1 eV were 0.3 eV from measured ones on average, and anion vacancies' 0.5 eV; any level at which the 4f shell of Gd gains or loses an electron is missing, and so is any charge that needs one."}, "notes": ["Charges from +2 to 0 were calculated, in a supercell of 64 atoms whose images lie 11.8 Å apart. There, at one mean-value k-point, away from Γ, VASP relaxed 15 defect structures with PBEsol, and then, with r²SCAN+rVV10, the best at each charge that the defect held. A relaxation stops, often at its first step in the second functional, once it is predicted to gain under 4 meV more in the first or 8 meV in the second, and that gain is counted. One that runs out of steps may have up to 50 meV left. The size correction (after Kumagai and Oba) uses a static permittivity of 10.5 to 10.6 by axis. Of three sites it is on the one that is lowest at a charge of +2, by 0.02 and 0.26 eV in PBEsol. Its other charges were started only there, and on another site its levels may differ.", "Each charge's spin was chosen at a k-point that splits degenerate levels, and in PBEsol unless another came close there, so a higher one may be the true one. Only the nearest neighbours are listed, so longer bonds may be left out.", "The remaining notes are on the crystal's structure and ground state.", "r²SCAN+rVV10 puts Cu's and Ag's filled d levels too high, so such a compound's gap is typically 0.6 to 1.1 eV too narrow, and can close."], "caution": "Some of these results are doubtful; see the notes after them.", "structure": {"cell": {"a": 5.877, "c": 11.739}, "sites": [["Cu", "2e", 0.5, 0, 0], ["Cu", "2f", 0.5, 0, 0.5], ["Cu", "2g", 0, 0, 0.2506], ["Nb", "1a", 0, 0, 0], ["V", "1c", 0, 0, 0.5], ["Te", "4n", 0.252, 0.252, 0.3745], ["Te", "4n", 0.2606, 0.2606, 0.8691]], "relaxed_in": "r²SCAN+rVV10", "starting_structure": "a guess, made by putting other elements into another crystal's structure, and relaxing or resizing it with learned potentials"}, "values": {"host_band_gap_eV": 1.35, "stable_charges": null, "transition_levels": [{"charges": "+1/0", "above_valence_band_eV": null, "below_conduction_band_eV": null}]}, "ground_state": {"method": "r²SCAN+rVV10", "program": "our DFT code", "energy_above_hull_meV_per_atom": 0, "magnetic_order": "none"}, "notes_on_the_results": {"notes": ["VASP then ran HSE06 on four of the defect's structures and on the perfect cell, with the atoms held. Those are the states that were stable in r²SCAN or might become so, and the hybrid hasn't tested any other charge. The valence-band top is the perfect cell's highest level, moved by r²SCAN's step from its k-point to the true top, and the gap of 1.4 eV is HSE06's by our DFT code. These values leave out spin–orbit coupling, which narrows the ground state's gap by 0.08 eV.", "As the Fermi level rises through the gap, the defect's charge seems to go from +1 to 0. (+1/0) isn't settled, and came out 0.42 eV above the valence-band top and 0.93 eV below the conduction-band bottom. No negative state was found to be stable in the gap.", "Counting from the valence-band top, the study from r²SCAN+rVV10's energies, in the same gap, has (+2/+1) at 0.13 eV; (+1/0) not settled.", "At a charge of +1, with one unpaired electron and 67% of the atoms' spin on one V, it has 5 Te at 2.91 to 3.32 Å, 1 V at 3.02 Å and 2 Cu at 3.16 Å, where Cu had 4 Te at 2.55 to 2.58 Å, 1 V at 2.93 Å and 1 Nb at 2.94 Å (of which 1 Nb is now 3.93 Å away and 1 Te is now 3.69 Å away), and lies 1.7 Å off the site, and one Te atom has moved 0.9 Å away from the defect's site. At a charge of 0, with two unpaired electrons and 59% of the atoms' spin on three V, it has 6 Te at 2.94 to 3.57 Å, 1 V at 3.01 Å and 2 Cu at 3.16 Å, where Cu had 4 Te at 2.55 to 2.58 Å, 1 V at 2.93 Å and 1 Nb at 2.94 Å (of which 1 Nb is now 3.91 Å away), and lies 1.6 Å off the site, and one Te atom has moved 0.9 Å away from the defect's site.", "At a charge of 0, HSE06 leaves a force of 0.7 eV/Å, net of any in the perfect cell, on an atom, so that state might gain up to some tenths of an eV by relaxing.", "At a charge of 0 the host's own atoms have taken moments in the hybrid, which the runs without spin lack. That can make it far too stable, so these levels and energies can't be trusted. The 4f electrons of Gd are held in the core, so any band edge, level or trapping that they would bring is left out. No run was made at a negative charge, since the search stops where PBEsol shows no level of the defect's own for more electrons, so such a state isn't ruled out."]}, "run_times": {"this_property": ["Our DFT code, r²SCAN single point, 2 runs (16 atoms): 22 s (32 k-points) and 39 s (100 k-points) on 4 vCPUs (AMD EPYC).", "Our DFT code, r²SCAN single point with band energies (16 atoms, 64 k-points, bands at 59 k-points): 23 s on 16 vCPUs (AMD EPYC).", "Our DFT code, r²SCAN single point with band energies, 2 runs (16 atoms): 32 s (64 k-points, bands at 13 k-points) and 33 s (75 k-points, bands at 4 k-points) on 4 vCPUs (AMD EPYC).", "Our DFT code, HSE06 single point with band energies (16 atoms, 75 k-points, bands at 5 k-points): 3.9 min on 32 vCPUs (AMD EPYC).", "Our DFT code, r²SCAN DFPT Γ-point phonons, permittivity and Born charges with their ground state (16 atoms, 64 k-points, further k-points of its own for the field's response): 2.1 min on 16 vCPUs (AMD EPYC).", "pydefect, finite-size charge corrections, 12 runs: 2 to 3 s each on 4 vCPUs, summing to 25 s.", "Its runs, timed or not, include those on the perfect crystal, and the semilocal search for the defect's structures."]}}